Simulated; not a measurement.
{"formula": "Sc5FeZn4", "space_group": "P4/mmm", "property": "Bader charges", "method": {"name": "r²SCAN, with Bader's analysis of the density", "program": "our DFT code", "known_error": "In our tests on over 100 crystals, our DFT code's and VASP's mean charges of an element differed by 0.01 e in the median, and by about 0.3 e at most, in perchlorates, where our DFT code's match a calculation with all the electrons."}, "notes": ["Sites are numbered by element in the order of the structure's list, and are given only where an element's atoms differ by 0.05 e or more.", "A Bader charge is not an oxidation state: in a salt it's usually smaller, and in an alloy it also counts how the atoms share the space.", "Our own script averages the atoms' charges, and gives any maximum of the density on a bond between two like atoms of a non-metal or metalloid to those atoms.", "Electrons between the atoms, as in an electride, count as an atom's unless the density has a maximum there.", "The remaining notes are on the crystal's structure and ground state.", "r²SCAN puts the magnetic metals Cr, Fe and Co too low in energy beside many of their compounds, so one that has been made can seem unstable, most of all where that element is among its competing phases.", "r²SCAN can give a metal moments that are too large, or that the real one lacks, and can choose the wrong order."], "structure": {"cell": {"a": 3.3, "c": 16.634}, "sites": [["Sc", "1a", 0, 0, 0], ["Sc", "2g", 0, 0, 0.202], ["Sc", "2g", 0, 0, 0.4075], ["Fe", "1d", 0.5, 0.5, 0.5], ["Zn", "2h", 0.5, 0.5, 0.1007], ["Zn", "2h", 0.5, 0.5, 0.3041]], "relaxed_in": "r²SCAN", "starting_structure": "a calculated one from the Alexandria database"}, "values": {"mean_charges_e": {"Sc": 1.43, "Fe": -1.52, "Zn": -1.4}, "charges_of_unlike_sites_e": {"Sc1": 1.45, "Sc2": 1.45, "Sc3": 1.39, "Zn1": -1.45, "Zn2": -1.36}, "mean_basin_volumes_Å3": {"Sc": 12.1, "Fe": 23.2, "Zn": 24.3}}, "ground_state": {"method": "r²SCAN", "program": "our DFT code", "energy_above_hull_meV_per_atom": 41, "magnetic_order": "antiferromagnetic"}, "run_times": {"this_property": ["Our DFT code, r²SCAN single point with Bader charges (20 atoms, 242 k-points, spin-polarised): 96 s on 16 vCPUs (Intel Xeon)."]}}